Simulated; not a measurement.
{"material": "amorphous SiO₂/largely crystalline HfO₂ with an oxide layer of 75% Zr and 25% Pb", "family": "dipole layers between amorphous silica and largely crystalline hafnia", "design": {"dopant": "Zr", "codopant": "Pb", "share": 25}, "added_cations_1e14_per_cm2": {"Pb": 1.81, "Zr": 5.44}, "method": "Learned potentials made this structure. NEP89 quenched the two films, and PET-MAD relaxed them, and then, with every mass set to 25 u, melted the middle of the stack at 5000 K, held it at 3200 K for 4.5 ps, cooled it to 1400 K in 9 ps and then to 100 K, and relaxed it. r²SCAN at 500 eV (PAW, Γ point, dipole correction) then relaxed it for up to 12 steps, towards 0.12 eV/Å. Atoms tagged 0 stayed where the potentials put them, and those tagged 2 moved as one body. The undoped stacks' and crystalline oxides' values were calculated beforehand in the DFT code, with the same PAW files. A threshold shift is the vacuum step of a blank, which is the same stack with a layer of HfO₂, less this stack's.", "check_against_measurements": "This method missed its check: for six elements, differences between mean shifts were 0.32 V off, where 0.25 was allowed and predicting no change gives 0.44. That supports a large change's direction, and not its size. The other quantities are unchecked. No measured shift was compared for Pb. No measured shift was compared for Zr.", "limits": "There is no silicon channel, gate metal or fixed charge, and the layer was put at the interface by hand. The potentials have no explicit long-range electrostatics. PET-MAD's energies favour large dipoles more than r²SCAN's do, so it probably exaggerates differences between layers. The slab's free faces can set its gap. The melt's height is fixed by an assumed volume for each oxide, which the added thickness mostly repeats.", "note": "This is one small glass. Its step scatters from glass to glass by 0.6 to 1.2 V, depending on the layer, so only the mean of many is a prediction. A state's shares are as the DFT code divides it among the atoms, and another division would give other shares.", "zero_of_the_shifts": "The blank only adds HfO₂ to HfO₂, which should shift nothing, yet its vacuum step lies 0.26 ± 0.05 V from that of the stack with no layer, for an unknown cause. So the zero of these shifts is unsure by about that much, and those from the blank were mostly more negative than the measured ones. This layer's mean shift is negative from the blank and positive from the stack with no layer, so the calculation doesn't show which way it moves a threshold.", "threshold_shift_of_all_cells_V": {"mean": -0.246, "standard_error": 0.059, "cells": 128, "mean_from_the_stack_with_no_layer": 0.019}, "r2SCAN": {"vacuum_step_hafnia_less_silica_eV": 0.014, "slab_gap_eV": 3.599, "highest_filled_state_shares": {"O": 0.95, "Si": 0.0, "Hf": 0.04, "Zr": 0.01, "Pb": 0.0}, "lowest_empty_state_shares": {"O": 0.33, "Si": 0.02, "Hf": 0.01, "Zr": 0.01, "Pb": 0.63}, "threshold_shift_V": -0.468, "largest_force_left_eV_per_angstrom": 0.12, "dopants": {"Pb": {"effective_coordination_number": 3.46, "oxygen_bond_angstrom": 2.377, "share_of_its_oxygens_on_Si": 0.71, "share_of_its_oxygens_on_Hf": 0.29}, "Zr": {"effective_coordination_number": 5.32, "oxygen_bond_angstrom": 2.083, "share_of_its_oxygens_on_Si": 0.38, "share_of_its_oxygens_on_Hf": 0.62}}, "Si_O_Si_bridges": 42, "oxygens_on_one_Si": 12, "O_O_bonds": 0}, "structure_from_the_learned_potentials": {"cell_angstrom": [10.5, 10.5, 30.0], "elements": "O O Si Si Si O O O Si O O Si O O Si O Si O Si Si O O O O O Si O Si O O O O Si O Si Si O O Si O O O O Si O O O O O O Si O O Si O O O O O O Si O Si O Si Si O O O Si Si O O O O O O O Hf O O Hf O Hf O Hf Hf O Hf O Hf Hf O O Hf O O O Hf O O O O O O Hf O O Hf O O Hf O O Hf O Hf O Hf O Hf Hf Hf O Hf O Hf O O O Hf O O O O O O O O O Hf O O Hf O Zr O Pb O Zr O O O O Zr O Zr Pb O O O Zr O O O Zr", "tags": "1110001110011001101110100001111000000010001001111010111100111110101110002211112111212211122112112221222112211121111121111221221112121211221111121111111111111111111111", "positions_angstrom": [[4.774, 9.719, 12.591], [9.31, 0.461, 11.212], [0.431, 7.111, 11.339], [5.177, 0.056, 7.16], [10.236, 8.836, 7.546], [8.065, 0.122, 8.859], [1.82, 4.132, 12.275], [3.394, 0.411, 10.693], [6.86, 3.006, 11.129], [1.141, 4.42, 7.94], [4.697, 5.555, 5.98], [0.765, 3.34, 11.331], [8.938, 0.861, 13.898], [2.021, 5.082, 5.575], [1.091, 3.98, 6.373], [1.418, 7.534, 12.611], [3.553, 0.236, 12.322], [6.965, 6.523, 7.123], [9.166, 9.517, 10.436], [4.607, 3.997, 9.525], [1.236, 6.514, 9.937], [5.476, 10.496, 8.723], [8.513, 6.461, 9.623], [4.266, 1.364, 6.761], [8.49, 2.088, 7.131], [3.159, 6.142, 6.105], [2.283, 10.496, 5.79], [6.72, 0.109, 9.772], [10.39, 4.146, 10.205], [1.626, 2.288, 10.47], [3.844, 6.519, 16.662], [9.384, 10.019, 6.75], [2.674, 8.983, 6.303], [4.204, 9.258, 6.881], [2.622, 1.268, 6.773], [8.585, 3.684, 6.787], [8.774, 4.814, 7.967], [2.877, 6.382, 7.693], [2.818, 1.549, 9.712], [6.706, 0.15, 6.554], [2.934, 7.616, 5.422], [1.292, 8.655, 7.135], [9.926, 8.415, 11.361], [8.154, 0.487, 7.281], [1.854, 2.555, 6.195], [7.418, 9.366, 10.638], [3.254, 4.877, 9.706], [2.997, 8.167, 14.567], [5.445, 3.838, 10.937], [9.471, 7.399, 7.353], [8.979, 5.18, 15.502], [7.084, 4.106, 6.196], [7.898, 4.152, 10.678], [9.035, 1.506, 12.432], [6.592, 1.626, 10.311], [4.342, 9.068, 16.928], [10.009, 3.853, 5.94], [5.543, 4.683, 8.343], [2.169, 10.045, 12.865], [9.827, 5.96, 11.764], [9.136, 5.168, 10.504], [7.187, 8.378, 17.425], [1.674, 8.767, 13.718], [2.164, 1.002, 8.333], [4.053, 7.889, 15.823], [2.068, 5.464, 8.756], [10.224, 2.581, 12.306], [4.026, 2.528, 9.212], [7.571, 2.361, 12.455], [8.352, 6.4, 7.986], [6.032, 5.204, 6.87], [10.206, 9.215, 9.127], [9.275, 3.225, 22.934], [1.769, 10.086, 22.315], [7.634, 0.028, 18.876], [9.702, 8.538, 17.141], [1.834, 8.466, 17.166], [4.454, 4.72, 14.211], [3.211, 8.486, 22.764], [7.519, 6.832, 19.485], [7.546, 4.446, 20.875], [8.562, 8.528, 19.026], [9.853, 8.57, 24.578], [5.766, 3.673, 21.467], [1.799, 1.491, 24.24], [2.98, 1.45, 22.577], [6.112, 10.036, 17.6], [4.939, 5.623, 21.715], [5.82, 3.093, 17.791], [4.028, 3.268, 22.73], [8.586, 1.307, 22.729], [0.527, 10.363, 20.66], [10.326, 8.494, 20.408], [6.71, 4.642, 23.474], [5.829, 10.343, 21.584], [2.305, 3.186, 18.783], [9.666, 6.92, 22.693], [7.112, 7.633, 24.505], [5.837, 6.506, 23.553], [1.853, 1.155, 17.278], [9.78, 10.061, 22.439], [1.404, 3.442, 22.44], [1.88, 8.538, 24.394], [6.751, 1.818, 21.828], [6.516, 3.237, 15.844], [0.526, 6.812, 24.154], [1.623, 6.701, 22.455], [1.796, 1.636, 20.791], [5.901, 7.303, 20.548], [1.569, 4.972, 17.19], [1.792, 4.917, 24.463], [3.214, 1.362, 19.133], [10.221, 3.228, 18.855], [9.589, 1.432, 20.82], [9.005, 1.534, 18.809], [2.336, 10.084, 19.379], [8.619, 5.129, 22.695], [4.871, 3.71, 19.611], [0.946, 3.51, 20.433], [1.789, 3.039, 15.165], [0.8, 6.737, 20.563], [2.923, 5.062, 22.754], [0.411, 3.274, 24.134], [1.917, 6.756, 18.853], [8.282, 8.429, 23.1], [9.795, 1.309, 24.422], [3.288, 8.345, 18.855], [10.168, 5.037, 20.988], [7.597, 2.921, 18.696], [7.279, 10.223, 23.098], [3.316, 5.104, 18.511], [9.816, 5.1, 24.475], [2.794, 8.05, 20.864], [5.296, 8.277, 22.316], [7.318, 6.769, 22.134], [4.503, 6.656, 19.205], [3.841, 6.653, 23.815], [4.207, 10.41, 23.002], [4.904, 1.248, 18.03], [5.139, 9.183, 19.673], [8.241, 5.002, 18.913], [4.358, 1.181, 20.828], [2.339, 4.998, 20.61], [0.587, 10.159, 24.028], [5.401, 7.474, 14.959], [3.014, 3.433, 13.711], [9.299, 4.949, 17.099], [4.716, 7.572, 12.727], [9.173, 3.731, 14.851], [0.448, 6.69, 17.191], [3.704, 1.705, 13.001], [10.293, 10.432, 18.735], [9.658, 1.65, 16.756], [4.261, 4.096, 17.015], [8.132, 2.014, 15.338], [7.014, 0.505, 16.158], [5.555, 5.324, 15.772], [8.209, 8.239, 15.285], [10.05, 6.419, 15.284], [9.856, 6.566, 18.896], [0.609, 9.282, 14.812], [0.68, 10.003, 16.785], [6.594, 5.082, 17.75], [7.435, 8.979, 20.887], [7.523, 5.862, 15.198], [0.968, 3.006, 16.955]]}, "structure_after_r2SCAN": {"cell_angstrom": [10.5, 10.5, 30.0], "elements": "O O Si Si Si O O O Si O O Si O O Si O Si O Si Si O O O O O Si O Si O O O O Si O Si Si O O Si O O O O Si O O O O O O Si O O Si O O O O O O Si O Si O Si Si O O O Si Si O O O O O O O Hf O O Hf O Hf O Hf Hf O Hf O Hf Hf O O Hf O O O Hf O O O O O O Hf O O Hf O O Hf O O Hf O Hf O Hf O Hf Hf Hf O Hf O Hf O O O Hf O O O O O O O O O Hf O O Hf O Zr O Pb O Zr O O O O Zr O Zr Pb O O O Zr O O O Zr", "tags": "1110001110011001101110100001111000000010001001111010111100111110101110002211112111212211122112112221222112211121111121111221221112121211221111121111111111111111111111", "positions_angstrom": [[4.871, 9.646, 12.447], [9.332, 0.44, 11.102], [0.397, 7.038, 11.264], [5.177, 0.056, 7.16], [10.236, 8.836, 7.546], [8.065, 0.122, 8.859], [1.774, 4.106, 12.226], [3.412, 0.336, 10.602], [6.84, 2.964, 11.125], [1.141, 4.42, 7.94], [4.697, 5.555, 5.98], [0.736, 3.288, 11.298], [8.889, 0.605, 13.72], [2.021, 5.082, 5.575], [1.091, 3.98, 6.373], [1.464, 7.418, 12.441], [3.617, 0.126, 12.217], [6.965, 6.523, 7.123], [9.162, 9.473, 10.418], [4.603, 3.991, 9.522], [1.176, 6.467, 9.851], [5.476, 10.496, 8.723], [8.484, 6.436, 9.617], [4.266, 1.364, 6.761], [8.49, 2.088, 7.131], [3.159, 6.142, 6.105], [2.283, 10.496, 5.79], [6.721, 0.082, 9.77], [10.347, 4.067, 10.162], [1.642, 2.253, 10.467], [3.845, 6.198, 16.399], [9.384, 10.019, 6.75], [2.674, 8.983, 6.303], [4.204, 9.258, 6.881], [2.622, 1.268, 6.773], [8.585, 3.684, 6.787], [8.774, 4.814, 7.967], [2.877, 6.382, 7.693], [2.833, 1.53, 9.704], [6.706, 0.15, 6.554], [2.934, 7.616, 5.422], [1.292, 8.655, 7.135], [9.896, 8.344, 11.326], [8.154, 0.487, 7.281], [1.854, 2.555, 6.195], [7.417, 9.32, 10.608], [3.259, 4.885, 9.702], [3.078, 7.96, 14.337], [5.428, 3.806, 10.933], [9.471, 7.399, 7.353], [8.971, 4.829, 15.233], [7.084, 4.106, 6.196], [7.859, 4.115, 10.64], [9.035, 1.425, 12.358], [6.564, 1.594, 10.3], [4.293, 8.73, 16.753], [10.009, 3.853, 5.94], [5.543, 4.683, 8.343], [2.256, 9.907, 12.764], [9.807, 5.89, 11.715], [9.109, 5.106, 10.462], [7.121, 7.951, 17.202], [1.743, 8.603, 13.562], [2.164, 1.002, 8.333], [4.063, 7.586, 15.611], [2.068, 5.464, 8.756], [10.223, 2.497, 12.266], [4.018, 2.53, 9.19], [7.58, 2.3, 12.418], [8.352, 6.4, 7.986], [6.032, 5.204, 6.87], [10.206, 9.215, 9.127], [9.208, 2.727, 22.678], [1.702, 9.588, 22.06], [7.595, -0.436, 18.717], [9.681, 8.098, 16.968], [1.813, 7.969, 16.882], [4.468, 4.529, 14.015], [3.144, 7.988, 22.508], [7.442, 6.33, 19.226], [7.467, 3.922, 20.593], [8.486, 8.009, 18.826], [9.786, 8.071, 24.323], [5.688, 3.16, 21.202], [1.732, 0.993, 23.984], [2.913, 0.951, 22.322], [6.073, 9.636, 17.439], [4.87, 5.118, 21.457], [5.701, 2.662, 17.49], [3.961, 2.77, 22.474], [8.519, 0.808, 22.474], [0.467, 9.895, 20.414], [10.281, 8.034, 20.129], [6.643, 4.144, 23.219], [5.76, 9.844, 21.339], [2.194, 2.71, 18.543], [9.598, 6.421, 22.437], [7.045, 7.134, 24.25], [5.77, 6.008, 23.298], [1.835, 0.736, 17.005], [9.713, 9.563, 22.183], [1.337, 2.943, 22.185], [1.813, 8.039, 24.138], [6.686, 1.316, 21.56], [6.419, 2.876, 15.558], [0.459, 6.314, 23.898], [1.556, 6.203, 22.2], [1.735, 1.149, 20.531], [5.828, 6.789, 20.308], [1.506, 4.525, 16.976], [1.725, 4.418, 24.208], [3.132, 0.897, 18.878], [10.075, 2.856, 18.63], [9.552, 0.994, 20.586], [8.93, 1.095, 18.585], [2.271, 9.602, 19.075], [8.552, 4.631, 22.439], [4.778, 3.231, 19.341], [0.838, 3.018, 20.197], [1.761, 2.688, 14.963], [0.727, 6.251, 20.316], [2.856, 4.564, 22.499], [0.344, 2.776, 23.879], [1.856, 6.305, 18.615], [8.215, 7.931, 22.844], [9.728, 0.811, 24.166], [3.253, 7.863, 18.596], [10.092, 4.554, 20.777], [7.509, 2.45, 18.319], [7.212, 9.724, 22.842], [3.222, 4.626, 18.304], [9.749, 4.602, 24.219], [2.744, 7.586, 20.61], [5.229, 7.779, 22.061], [7.247, 6.263, 21.875], [4.433, 6.163, 18.96], [3.774, 6.154, 23.56], [4.14, 9.912, 22.746], [4.835, 0.818, 17.799], [5.109, 8.7, 19.434], [8.2, 4.508, 18.661], [4.288, 0.694, 20.578], [2.239, 4.514, 20.351], [0.52, 9.661, 23.772], [5.454, 7.247, 14.781], [2.994, 3.289, 13.591], [9.229, 4.616, 16.838], [4.866, 7.485, 12.551], [9.143, 3.35, 14.652], [0.386, 6.237, 16.96], [3.755, 1.606, 12.863], [10.277, 10.07, 18.501], [9.611, 1.259, 16.557], [4.181, 3.731, 16.748], [8.056, 1.677, 15.19], [6.981, 0.132, 16.01], [5.574, 5.031, 15.599], [8.156, 7.923, 15.11], [10.095, 6.009, 15.017], [9.802, 6.07, 18.697], [0.635, 9.045, 14.632], [0.699, 9.559, 16.639], [6.534, 4.645, 17.498], [7.392, 8.456, 20.654], [7.523, 5.528, 14.928], [0.899, 2.564, 16.712]]}, "run_times": ["melt and quench of 2 cells with the learned potential PET-MAD, 64 runs (166 atoms): 2,293 to 5,320 s each on 4 vCPUs (AMD EPYC, Intel Xeon).", "r²SCAN relaxation, 128 runs (166 atoms): 128 to 1,080 s each on 16 vCPUs (AMD EPYC, Intel Xeon).", "HSE06 single point, 4 runs (166 atoms): 468 to 737 s each on 16 vCPUs (AMD EPYC, Intel Xeon)."]}